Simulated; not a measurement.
{"formula": "K2Na3TlO4", "space_group": "Pnnm", "property": "effective masses", "method": {"name": "r²SCAN without spin–orbit coupling or phonons, as the bare bands' conductivity masses, averaged over each edge's carriers at 300 K", "program": "The DFT code and BoltzTraP2 26.3.1", "known_error": "We have no test on bands as narrow as its holes', whose masses depend strongly on the functional, and whose real carriers often hop as small polarons, while in our tests the electrons' masses of 12 semiconductors were 8% off HSE06's."}, "notes": ["A carrier's mass is the harmonic mean over directions.", "The distance to the next band is the least at one k-point, among the states within 0.1 eV of the edge.", "The remaining notes are on the crystal's structure and ground state.", "A real form can lie above another if it is made at high pressure or temperature. DFT can also misrank two forms, as r²SCAN puts rutile above anatase, and hcp Co above bcc.", "The gap in r²SCAN is typically 20 to 30% too narrow, by our tests."], "caution": "The crystal's structure or ground state is in some doubt; see the notes after the results.", "values": {"electron_mass_mₑ": 0.44, "electron_masses_by_direction_mₑ": {"along c": 0.41, "along b": 0.45, "along a": 0.46}, "electron_density_of_states_mass_mₑ": 0.43, "effective_density_of_conduction_states_at_300_K_per_cm3": 7e+18, "conduction_bottom_at": "Γ", "distance_to_the_next_conduction_band_eV": 1.13, "hole_mass_mₑ": 5.8, "hole_masses_by_direction_mₑ": {"along b": 3.6, "along c": 5.9, "along a": 14}, "hole_density_of_states_mass_mₑ": 6.0, "effective_density_of_valence_states_at_300_K_per_cm3": 3.7e+20, "valence_top_at": "Γ", "distance_to_the_next_valence_band_eV": 0.0}, "structure": {"cell": {"a": 9.221, "b": 9.551, "c": 7.678}, "sites": [["K", "4e", 0, 0, 0.2462], ["K", "4g", 0.2625, 0.2503, 0], ["Na", "4g", 0.2598, 0.9148, 0], ["Na", "8h", 0.0162, 0.3484, 0.2507], ["Tl", "4g", 0.227, 0.6197, 0], ["O", "4g", 0.0477, 0.7775, 0], ["O", "4g", 0.4393, 0.7224, 0], ["O", "8h", 0.1982, 0.5151, 0.2455]], "relaxed_in": "r²SCAN", "starting_structure": "a calculated one from the Materials Project"}, "ground_state": {"method": "r²SCAN", "program": "dft", "energy_above_hull_meV_per_atom": 6, "magnetic_order": "none"}, "notes_on_the_results": {"notes": ["The remaining notes are on the crystal's structure and ground state.", "The crystal lies 6 meV per atom above another structure of this formula, one from our own calculations in space group P2_1/m."]}, "run_times": {"this_property": ["r²SCAN single point with band energies, 6 runs (40 atoms, 3×3×3 k-mesh): from 9 s (bands at 4 k-points) to 87 s (bands at 320 k-points) on 16 vCPUs (AMD EPYC), summing to 4.9 min.", "BoltzTraP2, band interpolation and Boltzmann transport (40 atoms, 20 bands, 294 irreducible k-points): 9 s on 4 vCPUs (Intel Xeon).", "Together these used 80 vCPU-minutes."]}}